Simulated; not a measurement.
{"formula": "Pt4Cu5", "space_group": "I4/mmm", "property": "relaxed structure and formation energy", "method": {"name": "r²SCAN", "program": "dft", "known_error": "On alloys and other crystals with few anions or none in our tests, it missed measured formation enthalpies by 0.05 eV per atom and volumes by 1.5% on average. Its competing phases and elements may have used any of our builds. Put on one zero, their energies agreed within 0.13 meV per atom in nine of ten, but about one magnetic run in fifty ended in another state."}, "notes": ["A learned potential took the relaxation's first steps, and DFT finished it. No distortion of lower symmetry was looked for, except any that an order of spins or orbitals brings, so the crystal may be unstable against one.", "The values with spin–orbit coupling rest on a further run, with no atom moved. All the others leave it out.", "The hull is built from a list of measured and predicted phases of these elements, in the same method. Most of those were relaxed by a learned potential and then loosely by DFT, which in a few left the potential's cell as it was.", "In our tests the cohesive energies of 22 transition metals missed by 0.4 eV per atom on average, and a compound carries its elements' errors in proportion.", "The states at the Fermi level are averaged over about 0.1 eV.", "A label such as Cu1 counts that element's sites, in the structure's order.", "The formation energy is relative to fcc Pt and fcc Cu.", "Our list of phases has no other structure of this formula, so none was compared."], "structure": {"cell": {"a": 7.922, "c": 3.8}, "sites": [["Pt", "8i", 0.3223, 0, 0], ["Cu", "2a", 0, 0, 0], ["Cu", "8h", 0.3369, 0.3369, 0]], "relaxed_in": "r²SCAN", "before_relaxation": {"source": "a calculated one from the Alexandria database", "space_group": "I4/mmm", "cell": {"a": 8.014, "c": 3.838}, "sites": [["Pt", "8i", 0.3227, 0, 0], ["Cu", "2a", 0, 0, 0], ["Cu", "8h", 0.3365, 0.3365, 0]]}}, "values": {"formation_energy_eV_per_atom": -0.139, "energy_above_hull_meV_per_atom": 40, "cohesive_energy_eV_per_atom": 4.83, "band_gap_eV": 0.0, "states_at_fermi_level_per_eV_per_atom": 0.66, "unenhanced_sommerfeld_coefficient_mJ_per_K2_per_mol_of_atoms": 1.56, "density_g_per_cm3": 15.29, "volume_Å3_per_atom": 13.25, "magnetic_order": "none", "formation_energy_with_spin_orbit_eV_per_atom": -0.131, "band_gap_with_spin_orbit_eV": 0.0, "states_at_fermi_level_with_spin_orbit_per_eV_per_atom": 0.61, "dimensions_of_bonding": 3, "is_polar": false, "nearest_neighbours_Å": {"Pt–Cu": 2.55, "Cu–Cu": 2.58}, "neighbours": {"Pt": "7 Cu (1 at 2.55, 4 at 2.62 and 2 at 2.67 Å) and 5 Pt (4 at 2.75 and 1 at 2.82 Å) [cuboctahedron]", "Cu1": "4 Pt at 2.55 Å and 8 Cu at 2.64 Å [cuboctahedron]", "Cu2": "6 Cu (2 at 2.58, 2 at 2.64 and 2 at 2.72 Å) and 6 Pt (4 at 2.62 and 2 at 2.67 Å) [cuboctahedron]"}, "lowest_mixture_of_other_formulas": [{"formula": "PtCu", "space_group": "R-3m", "share_of_atoms": 0.778, "formation_energy_eV_per_atom": -0.184, "structure_is_from": "the Materials Project"}, {"formula": "PtCu3", "space_group": "Pm-3m", "share_of_atoms": 0.222, "formation_energy_eV_per_atom": -0.158, "structure_is_from": "the Materials Project"}], "energy_above_that_mixture_meV_per_atom": 40}, "notes_on_the_results": {"notes": ["The relaxed crystal is itself among the listed phases, one from Alexandria.", "No lower state came from starting with parallel or opposed spins."]}, "run_times": {"relaxation_and_ground_state": ["The learned potential PET-MAD, first guess at the structure, which DFT may not use (9 atoms): 12 s on 4 vCPUs (AMD EPYC).", "r²SCAN single point, 9 runs: from 9 s (9 atoms, 360 k-points, light settings) to 61 s (9 atoms, 320 k-points, spin-polarised, light settings) on 4 vCPUs, summing to 4.1 min.", "r²SCAN single point, 2 runs: 12 s (9 atoms, 1,029 k-points) and 26 s (18 atoms, 180 k-points, spin-polarised, light settings) on 16 vCPUs.", "r²SCAN single point (9 atoms, 320 k-points, spin-polarised, light settings): 3 s on one H100 GPU.", "r²SCAN relaxation (9 atoms, 320 k-points, 6 steps): 13 s on 4 vCPUs (AMD EPYC 9R45).", "r²SCAN single point with band energies (9 atoms, 375 k-points, bands at 229 k-points): 20 s on 4 vCPUs (AMD EPYC 9R45).", "r²SCAN single point with density of states (9 atoms, 192 k-points, 1,536-point k-mesh for the density of states): 14 s on 4 vCPUs (Intel Xeon 6975P-C).", "r²SCAN+SOC single point with density of states (9 atoms, 192 k-points, 1,536-point k-mesh for the density of states): 37 s on 16 vCPUs (AMD EPYC).", "Together these used 40 vCPU-minutes and 3 s of an H100."]}}